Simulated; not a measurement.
{"formula": "TiFeCo6", "space_group": "P4/mmm", "property": "orbital make-up of the electronic states", "method": {"name": "r²SCAN, with Löwdin's projections of the states", "program": "our DFT code", "known_error": "In our tests on 61 crystals, our DFT code and VASP agreed within 0.05 eV on a centre and 1 point on a share nine times in ten, but another choice of orbitals often changes a share by 10 to 60% of itself, and typically moves a centre by 0.1 eV, or by 0.3 for an early metal's d and 0.7 for a metal's p."}, "notes": ["Our DFT code projects the states on free atoms' orbitals, made orthogonal by Löwdin's method, and our own script averages over energy, so counts and shares are approximate.", "A shell's centre is the mean energy of the middle 80% of its filled states, over all its element's atoms, and its marks are the means around their 10% and 90% points. Its count includes its share of the bonds, so a formally empty shell has one too.", "Energies are from the Fermi level, and states are counted down to −12 eV, or −17 for Ti 3d. A shell may have gaps between its marks, so its centre is a mean and needn't be a level. Weight in a distant band can pull a mark far out, and the centre too.", "Densities of states are of both spins, and are converged to about 5%, except beside narrow peaks and in dips. Those at the Fermi level are averaged over about 0.1 eV, so beside a steep edge they take in its tail.", "The rest of the states lies in shells that aren't named, such as most elements' outer s, or in no orbital, as between the atoms. Most metals' empty p shells aren't projected on, so their neighbours' counts and shares take in part of that weight.", "The remaining notes are on the crystal's structure and ground state.", "r²SCAN puts the magnetic metals Cr, Fe and Co too low in energy beside many of their compounds, so one that has been made can seem unstable, most of all where that element is among its competing phases.", "r²SCAN can give a metal moments that are too large, or that the real one lacks, and can choose the wrong order."], "structure": {"cell": {"a": 5.051, "c": 3.571}, "sites": [["Ti", "1a", 0, 0, 0], ["Fe", "1c", 0.5, 0.5, 0], ["Co", "2f", 0, 0.5, 0], ["Co", "4k", 0.2553, 0.2553, 0.5]], "relaxed_in": "r²SCAN", "starting_structure": "a calculated one from the Alexandria database"}, "values": {"filled_shells": {"Ti 3d": {"electrons_per_atom": 3.0, "centre_eV": -2.69, "lower_mark_eV": -4.8, "upper_mark_eV": -0.7}, "Fe 3d": {"electrons_per_atom": 6.7, "centre_eV": -3.11, "lower_mark_eV": -5.2, "upper_mark_eV": -1.0}, "Co 3d": {"electrons_per_atom": 7.8, "centre_eV": -2.65, "lower_mark_eV": -4.6, "upper_mark_eV": -0.9}}, "states_at_the_fermi_level_per_eV_per_atom": 0.59, "mean_states_per_eV_per_atom_in_ranges_from_the_fermi_level": {"−1.5 to 0 eV": 1.08, "−0.3 to 0 eV": 0.56, "0 to 0.3 eV": 0.73, "0 to 1.5 eV": 1.0}, "shares_at_the_fermi_level_percent": {"Co 3d": 74, "Fe 3d": 8, "Ti 3d": 6, "the rest": 11}, "states_at_the_fermi_level_per_eV_per_atom_of_its_element": {"Ti 3d": 0.31, "Fe 3d": 0.4, "Co 3d": 0.59}}, "ground_state": {"method": "r²SCAN", "program": "our DFT code", "energy_above_hull_meV_per_atom": 85, "magnetic_order": "ferrimagnetic"}, "notes_on_the_results": {"notes": ["Within 1.5 eV of the Fermi level the density of states, per eV and atom and averaged over about 0.1 eV, is highest (1.73) at the lower end of that range. Within 1.5 eV of the Fermi level it is lowest (0.56) at −0.10 eV."]}, "run_times": {"this_property": ["Our DFT code, r²SCAN single point with density of states (8 atoms, 490 k-points, 3,042-point k-mesh for the density of states, spin-polarised): 32 s on 16 vCPUs (AMD EPYC)."]}}